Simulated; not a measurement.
{"formula": "Rb2ReI2Cl4", "space_group": "C2/m", "property": "relaxed structure and formation energy", "method": {"name": "r²SCAN+rVV10", "program": "our DFT code"}, "notes": ["The values with spin–orbit coupling rest on a further run, with no atom moved and the spins started along c. All the others leave it out. In our tests on six compounds, our DFT code and VASP differed by 0.01 eV per atom on average in the coupling's effect on the formation energy.", "The hull is built from a list of measured and predicted phases of these elements, in the same method. Most of those were relaxed by a learned potential and then loosely by DFT, which in a few left the potential's cell as it was.", "In our tests the cohesive energies of 22 transition metals missed by 0.4 eV per atom on average, and a compound carries its elements' errors in proportion.", "The formation energy is relative to bcc Rb, hcp Re, solid I₂ and Cl₂ molecules.", "Our list of phases has no other structure of this formula, so none was compared.", "Its gap is called direct or indirect in the zone of the magnetic cell, which is twice as large as the crystal's primitive cell and folds its bands.", "Without a U, the gap in r²SCAN+rVV10 of a compound with moments on an open d shell can be several times too narrow.", "With spin–orbit coupling a gap in r²SCAN+rVV10 is usually too narrow, so it needn't be nearer the real one than the gap without.", "The magnetic orders were compared without spin–orbit coupling, which is strong on Re, and can change which is lowest.", "r²SCAN+rVV10 can choose the wrong magnetic order, or give one to a crystal that really has none."], "values": {"formation_energy_eV_per_atom": -1.371, "energy_above_hull_meV_per_atom": 22, "cohesive_energy_eV_per_atom": 3.35, "band_gap_eV": 1.91, "gap_is_direct": false, "least_direct_gap_eV": 1.95, "density_g_per_cm3": 4.37, "volume_Å3_per_atom": 31.8, "magnetic_order": "antiferromagnetic", "kind_of_order_is_decided_in_this_method": true, "net_moment_μB_per_formula_unit": 0.0, "formation_energy_with_spin_orbit_eV_per_atom": -1.359, "band_gap_with_spin_orbit_eV": 1.68, "dimensions_of_bonding": 3, "is_polar": false, "nearest_neighbours_Å": {"Re–Cl": 2.37, "Re–I": 2.73, "Rb–Cl": 3.45}, "neighbours": {"Rb": "8 Cl at 3.45 to 4.01 Å and 4 I (1 at 3.68, 2 at 3.75 and 1 at 3.87 Å) [RbCl₈I₄ cuboctahedron]", "Re": "4 Cl at 2.37 Å and 2 I at 2.73 Å [ReCl₄I₂ octahedron]", "I": "1 Re at 2.73 Å and 4 Rb (1 at 3.68, 2 at 3.75 and 1 at 3.87 Å)", "Cl": "1 Re at 2.37 Å and 4 Rb at 3.45 to 4.01 Å"}, "lowest_mixture_of_other_formulas": [{"formula": "Rb2ReCl6", "space_group": "Fm-3m", "share_of_atoms": 0.667, "formation_energy_eV_per_atom": -1.675, "structure_is_by_analogy": true}, {"formula": "Rb2ReI6", "space_group": "Fm-3m", "share_of_atoms": 0.333, "formation_energy_eV_per_atom": -0.828, "structure_is_by_analogy": true}], "energy_above_that_mixture_meV_per_atom": 22}, "structure": {"cell": {"a": 12.597, "b": 7.423, "c": 7.539, "beta": 125.71}, "sites": [["Rb", "4i", 0.2526, 0, 0.778], ["Re", "2a", 0, 0, 0], ["I", "4i", 0.2653, 0, 0.303], ["Cl", "8j", 0.0195, 0.2253, 0.7986]], "relaxed_in": "r²SCAN+rVV10", "before_relaxation": {"source": "a calculated one, made by putting other elements into a structure from the Materials Project or the Crystallography Open Database and relaxing it with the learned potential PET-OMat", "space_group": "C2/m", "cell": {"a": 13.034, "b": 7.558, "c": 8.058, "beta": 124.03}, "sites": [["Rb", "4i", 0.2577, 0, 0.7911], ["Re", "2a", 0, 0, 0], ["I", "4i", 0.2478, 0, 0.3081], ["Cl", "8j", 0.0368, 0.2225, 0.8304]]}}, "notes_on_the_results": {"notes": ["DFT reaches this structure both by itself and after a learned potential has taken the relaxation's first steps. No distortion of lower symmetry was looked for, except any that an order of spins or orbitals brings, so the crystal may be unstable against one."], "on_the_method": {"known_error": "On compounds with a large volume per atom in our tests, it missed measured formation enthalpies by 0.06 eV per atom and volumes by 1.7% on average. Its competing phases and elements may have used any of our builds. Put on one zero, their energies agreed within 0.13 meV per atom in nine of ten, but about one magnetic run in fifty ended in another state."}}, "run_times": {"relaxation_and_ground_state": ["The learned potential PET-MAD, first guess at the structure, which DFT may not use (9 atoms): 18 s on 4 vCPUs (Intel Xeon).", "Our DFT code, r²SCAN+rVV10 single point, 11 runs: from 8 s (9 atoms, 24 k-points, light settings) to 21 s (9 atoms, 60 k-points, spin-polarised, light settings) on 4 vCPUs, summing to 2.7 min.", "Our DFT code, r²SCAN+rVV10 single point, 9 runs (spin-polarised): from 4 s (9 atoms, 72 k-points, light settings) to 16 s (18 atoms, 64 k-points) on 16 vCPUs, summing to 77 s.", "Our DFT code, r²SCAN+rVV10 relaxation, 3 runs (9 atoms, spin-polarised): from 4 s (24 k-points, 2 steps) to 12 s (24 k-points, 5 steps) on 16 vCPUs, summing to 28 s.", "Our DFT code, r²SCAN+rVV10 single point with band energies, 3 runs (18 atoms, spin-polarised): from 11 s (12 k-points, bands at 11 k-points) to 51 s (64 k-points, bands at 53 k-points) on 16 vCPUs (Intel Xeon), summing to 1.8 min.", "Our DFT code, r²SCAN+rVV10+SOC single point with band energies, 2 runs (18 atoms, 12 k-points): 20 s (with a search for the band edges over many further k-points) and 25 s (bands at 11 k-points) on 16 vCPUs.", "Together these used 80 vCPU-minutes."]}}